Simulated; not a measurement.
{"formula": "Ca2Ni4RhSb3", "space_group": "P-4m2", "property": "magnetic moments under pressure", "method": {"name": "r²SCAN, from cells of slightly less and more volume with the shape and atoms relaxed, at 0 K", "program": "dft", "known_error": "In our tests of r²SCAN on three strongly magnetic metals, the net moment's fall with pressure was within 12% of the measured one in two of them, but three times too small in YFe₂, and in 29 crystals whose d ln m/d ln V was 1 or more, another meta-GGA found no magnetic order in half, and typically differed by a factor of two in the rest."}, "notes": ["The values leave out spin–orbit coupling.", "The remaining notes are on the crystal's structure and ground state.", "The magnetic orders were compared without spin–orbit coupling, which is strong on Rh, and can change which is lowest."], "caution": "The crystal's structure or ground state is in some doubt; see the notes after the results.", "structure": {"cell": {"a": 4.211, "c": 10.403}, "sites": [["Ca", "2g", 0, 0.5, 0.2531], ["Ni", "1a", 0, 0, 0], ["Ni", "1b", 0.5, 0.5, 0], ["Ni", "2g", 0, 0.5, 0.6296], ["Rh", "1c", 0.5, 0.5, 0.5], ["Sb", "1d", 0, 0, 0.5], ["Sb", "2g", 0, 0.5, 0.8678]], "relaxed_in": "r²SCAN", "starting_structure": "a calculated one from the Alexandria database"}, "values": {"log_moment_slope_with_log_volume": 9.96, "hydrostatic_bulk_modulus_GPa": 96.8}, "ground_state": {"method": "r²SCAN", "program": "dft", "energy_above_hull_meV_per_atom": 77, "magnetic_order": "antiferromagnetic", "kind_of_order_is_decided_in_this_method": false}, "notes_on_the_results": {"notes": ["With 2% less and more volume (steps of 0.02 in ln V), and the shape and atoms relaxed, in the same magnetic order, the pressure changes by +2.00 and −1.87 GPa, which is a bulk modulus of 96.8 GPa. Each 1% of volume changes a by 0.49% and c by 0.02%.", "The integral of the spin density's size, which is 0.13 μB per atom, changes by −23.52% when squeezed and by +16.32% when stretched, so d ln m/d ln V is 9.96.", "The remaining notes are on the crystal's structure and ground state.", "The magnetic order is undecided, since the lowest states are too close to rank with confidence. DFT often gives a metal weak moments that the real one lacks, so this one's may not be real."]}, "run_times": {"this_property": ["r²SCAN relaxation in a fixed cell, 8 runs (20 atoms, 288 k-points, spin-polarised): from 81 s (3 steps) to 4.8 min (2 steps) on 16 vCPUs, summing to 24 min."]}}